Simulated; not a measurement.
{"formula": "La2Ni3RuAs4", "space_group": "P-4m2", "property": "magnetic ground state among collinear orders", "method": {"name": "r²SCAN", "program": "dft", "known_error": "On metals of V to Ni other than oxides and halides in our tests, it told rightly whether a magnet has a net moment or is an antiferromagnet in 82 of 96, made strong magnets' net moments 14% too large on average, and gave moments to 13 of 22 that have no magnetic order. Its competing phases and elements may have used any of our builds. Put on one zero, their energies agreed within 0.13 meV per atom in nine of ten, but about one magnetic run in fifty ended in another state."}, "notes": ["The moments are spins alone, and a site's is that within a sphere whose radius is about 0.4 of its atom's shortest bond.", "A label such as Ni1 counts that element's sites, in the structure's order.", "The polarisation is averaged over about 0.1 eV.", "Moments that are too large can reverse the polarisation's sign, as they do in iron.", "In our tests r²SCAN made most magnetic metals' net moments too large, a few by over half. A weak moment can be several times too large, and even a large one may not be real."], "caution": "Some of these results are doubtful; see the notes after them.", "values": {"magnetic_order": "ferromagnetic", "kind_of_order_is_decided_in_this_method": false, "net_moment_μB_per_formula_unit": 0.68, "magnetisation_T": 0.045, "site_moments_μB": {"Ni1": 0.41, "Ru": 0.36}, "spin_polarisation_at_fermi_level_percent": 26, "list_of_orders": [{"order": "spins opposed in none of the Ni1–Ni1 pairs at 4.24 Å and all at 9.66 Å", "energy_meV_per_magnetic_atom": -0.9}, {"order": "parallel spins", "energy_meV_per_magnetic_atom": 0}, {"order": "spins opposed in all of the Ni1–Ni1 pairs at 4.24 Å and none at 9.66 Å (no moment on Ru)", "energy_meV_per_magnetic_atom": 5.0}, {"order": "spins opposed in all of the Ni1–Ni1 pairs at 4.24 Å and all at 9.66 Å (no moment on Ru)", "energy_meV_per_magnetic_atom": 5.1}]}, "structure": {"cell": {"a": 4.237, "c": 9.676}, "sites": [["La", "2g", 0, 0.5, 0.2547], ["Ni", "1a", 0, 0, 0], ["Ni", "2g", 0, 0.5, 0.6135], ["Ru", "1b", 0.5, 0.5, 0], ["As", "1c", 0.5, 0.5, 0.5], ["As", "1d", 0, 0, 0.5], ["As", "2g", 0, 0.5, 0.8642]], "relaxed_in": "r²SCAN", "starting_structure": "a calculated one from the Alexandria database"}, "ground_state": {"method": "r²SCAN", "program": "dft", "energy_above_hull_meV_per_atom": 47}, "notes_on_the_results": {"notes": ["By their coarse meshes of k-points, the list's energies can be several meV off.", "The magnetic order is undecided, since the lowest states are too close to rank with confidence. One of them has opposed spins and no net moment, and the values are for another. DFT often gives a metal weak moments that the real one lacks, so this one's may not be real.", "This is the lowest state found from ten collinear starts. The list's distances and energies, per magnetic atom, are from rougher runs with fewer k-points, on the structure relaxed from parallel spins. With the two compared states relaxed and with the full k-points, the best other state lies within 0.1 meV per magnetic atom of it. The list leaves out the state without moments, which lies at +22. The atoms that count as magnetic here are 1/3 of the Ni and all of the Ru."]}}